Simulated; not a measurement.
{"formula": "PdCuAs6", "space_group": "C2/m", "property": "band gap", "method": {"name": "HSE06, without phonons or spin–orbit coupling", "program": "dft", "known_error": "In our tests HSE06 closed several narrow gaps, of up to 0.3 eV, and an optical one of 0.75 eV. A zero can also be false where the real crystal has a lower symmetry."}, "structure": {"cell": {"a": 12.197, "b": 8.648, "c": 8.622, "beta": 134.88}, "sites": [["Pd", "4e", 0.25, 0.25, 0], ["Cu", "4f", 0.25, 0.25, 0.5], ["As", "4i", 0.1411, 0, 0.7831], ["As", "4i", 0.1449, 0, 0.4983], ["As", "8j", 0.0021, 0.3558, 0.1453], ["As", "8j", 0.1446, 0.3564, 0.6432]], "relaxed_in": "r²SCAN", "starting_structure": "a calculated one from the Alexandria database"}, "values": {"band_gap_eV": 0.0}, "ground_state": {"method": "r²SCAN", "program": "dft", "energy_above_hull_meV_per_atom": 49, "band_gap_eV": 0.0, "magnetic_order": "none"}, "run_times": {"this_property": ["HSE06 single point with band energies (16 atoms, 60 k-points, bands at 11 k-points): 64 s on 16 vCPUs (AMD EPYC)."]}}